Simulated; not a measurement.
{"formula": "DyGaO3", "space_group": "Pnma", "property": "refractive index and optical absorption", "method": {"name": "r²SCAN by independent particles, moved to HSE06's gap, without excitons, local fields, phonons or spin–orbit coupling", "program": "our DFT code"}, "notes": ["The 4f electrons of Dy are held in the core, so every transition from or to them is missing, and the real crystal can absorb light below these onsets.", "The remaining notes are on the crystal's structure and ground state.", "Dy is calculated as trivalent, with its 4f electrons held in the core, so their moment and levels are left out. Its PAW file is pslibrary's, regenerated with an added f projector that was set by agreement with VASP.", "The gap in r²SCAN is usually too narrow, but the 4f levels that are left out, above all Pr's and Tb's, can really lie inside a wide gap, and make the real one narrower still."], "caution": "The crystal's structure or ground state is in some doubt; see the notes after the results.", "values": {"refractive_index_at_long_wavelengths": 1.98, "electronic_permittivity": 3.91, "refractive_index_at_589_nm": 2.0, "refractive_index_at_589_nm_by_polarisation": {"along a": 2.01, "along b": 1.98, "along c": 2.02}, "birefringence_at_long_wavelengths": 0.032, "birefringence_at_589_nm": 0.034, "abbe_number": 52, "onset_of_direct_absorption_at_1_per_μm_eV": 5.85, "onset_above_band_gap_eV": 0.05, "onset_of_direct_absorption_at_10_per_μm_eV": 6.4, "direct_absorption_at_589_nm_per_μm": 0, "efficiency_of_an_ideal_solar_cell_0.5_μm_thick_by_direct_absorption_percent": 0.0}, "structure": {"cell": {"a": 5.532, "b": 7.537, "c": 5.244}, "sites": [["Dy", "4c", 0.0678, 0.25, 0.4814], ["Ga", "4a", 0, 0, 0], ["O", "4c", 0.4657, 0.25, 0.6061], ["O", "8d", 0.1969, 0.5545, 0.6953]], "relaxed_in": "r²SCAN", "starting_structure": "a calculated one from the Materials Project"}, "ground_state": {"method": "r²SCAN", "program": "our DFT code", "energy_above_hull_meV_per_atom": 25, "magnetic_order_without_4f_moments": "none"}, "notes_on_the_results": {"notes": ["Every transition is moved up by 1.01 eV, which makes the least direct gap 5.80 eV, as in HSE06. That is also its band gap.", "The transition across r²SCAN's least direct gap, at Γ, is allowed: its Kane energy 2|p|²/m is 2.98 eV, as a mean over polarisations (0.00 along a, 8.9 along b and 0.00 along c). Another strong transition lies only 0.13 eV higher, and isn't counted.", "Some polarisation reaches 1 per μm at 5.80 eV, and at 5.96 eV all of them do, a spread of 0.15 eV. By axis, it is first reached at 5.90 eV along a, 5.80 eV along b and 5.96 eV along c.", "Up to 13 eV, the mean ε₂, smoothed, has peaks of 6.9 at 9.1 eV and 5.9 at 10.9 eV.", "The onsets share the error of HSE06's gap. In our tests on crystals other than halides to which it gave 4 to 6 eV, HSE06 missed 14 measured band gaps by 0.4 eV on average, nearly always too narrow, and 28 edges of absorption by as much, either way.", "The remaining notes are on the crystal's structure and ground state.", "Learned potentials relaxed some other structures of this formula and put them higher, and DFT didn't calculate them, so one may still be lower."], "on_the_method": {"known_error": "We have no test with 4f electrons held in the core, and in our tests on 54 other crystals with direct gaps over 1.2 eV, it missed the refractive index measured below the gap by 3% on average."}}, "run_times": {"this_property": ["Our DFT code, HSE06 single point with band energies (20 atoms, 24 k-points, bands at 5 k-points): 89 s on 16 vCPUs (AMD EPYC).", "Our DFT code, r²SCAN single point with independent-particle optics, 2 runs (20 atoms, 72 k-points): 23 s (1 k-point for the optics, 55 empty bands) and 5.9 min (72 empty bands) on 4 vCPUs (AMD EPYC).", "Together these used 49 vCPU-minutes."]}}